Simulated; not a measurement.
{"formula": "La2Ir4AuAs3", "space_group": "P-4m2", "property": "orbital make-up of the electronic states", "method": {"name": "r²SCAN, with Löwdin's projections of the states", "program": "our DFT code", "known_error": "In our tests on 61 crystals, our DFT code and VASP agreed within 0.05 eV on a centre and 1 point on a share nine times in ten, but another choice of orbitals often changes a share by 10 to 60% of itself, and typically moves a centre by 0.1 eV, or by 0.3 for an early metal's d and 0.7 for a metal's p."}, "notes": ["Our DFT code projects the states on free atoms' orbitals, made orthogonal by Löwdin's method, and our own script averages over energy, so counts and shares are approximate.", "A shell's centre is the mean energy of the middle 80% of its filled states, over all its element's atoms, and its marks are the means around their 10% and 90% points. Its count includes its share of the bonds, so a formally empty shell has one too.", "Energies are from the Fermi level, and states are counted down to −12 eV, or −17 for La 5d, As 4s and As 4p. A shell may have gaps between its marks, so its centre is a mean and needn't be a level. Weight in a distant band can pull a mark far out, and the centre too.", "Densities of states are of both spins, and are converged to about 5%, except beside narrow peaks and in dips. Those at the Fermi level are averaged over about 0.1 eV, so beside a steep edge they take in its tail.", "The rest of the states lies in shells that aren't named, such as most elements' outer s, or in no orbital, as between the atoms. Most metals' empty p shells aren't projected on, so their neighbours' counts and shares take in part of that weight.", "The d shell of La is wide enough to take in part of the neighbours' states, so its weight in the filled states and at the Fermi level can be too high.", "The f shell of La is empty in the free atom, so its count is mixed in from other states, and its weight in the filled states and at the Fermi level depends much on the projection.", "These states are calculated without spin–orbit coupling, which would split Au 5d and Ir 5d."], "structure": {"cell": {"a": 4.245, "c": 10.563}, "sites": [["La", "2g", 0, 0.5, 0.255], ["Ir", "1a", 0, 0, 0], ["Ir", "1b", 0.5, 0.5, 0], ["Ir", "2g", 0, 0.5, 0.6456], ["Au", "1c", 0.5, 0.5, 0.5], ["As", "1d", 0, 0, 0.5], ["As", "2g", 0, 0.5, 0.8688]], "relaxed_in": "r²SCAN", "starting_structure": "a calculated one from the Alexandria database"}, "values": {"filled_shells": {"La 5d": {"electrons_per_atom": 2.2, "centre_eV": -3.16, "lower_mark_eV": -8.5, "upper_mark_eV": -0.6}, "La 4f": {"electrons_per_atom": 0.2, "centre_eV": -2.07, "lower_mark_eV": -5.3, "upper_mark_eV": -0.4}, "Ir 5d": {"electrons_per_atom": 8.0, "centre_eV": -3.14, "lower_mark_eV": -5.8, "upper_mark_eV": -1.3}, "Au 5d": {"electrons_per_atom": 9.5, "centre_eV": -5.11, "lower_mark_eV": -6.3, "upper_mark_eV": -2.0}, "As 4s": {"electrons_per_atom": 1.5, "centre_eV": -12.39, "lower_mark_eV": -13.1, "upper_mark_eV": -6.7}, "As 4p": {"electrons_per_atom": 3.4, "centre_eV": -4.99, "lower_mark_eV": -7.1, "upper_mark_eV": -1.3}}, "states_at_the_fermi_level_per_eV_per_atom": 0.3, "mean_states_per_eV_per_atom_in_ranges_from_the_fermi_level": {"−1.5 to 0 eV": 0.54, "−0.3 to 0 eV": 0.25, "0 to 0.3 eV": 0.5, "0 to 1.5 eV": 0.53}, "shares_at_the_fermi_level_percent": {"Ir 5d": 43, "La 5d": 19, "As 4p": 18, "La 4f": 4, "Au 5d": 4, "As 4s": 2, "the rest": 10}, "states_at_the_fermi_level_per_eV_per_atom_of_its_element": {"La 5d": 0.29, "La 4f": 0.067, "Ir 5d": 0.32, "Au 5d": 0.11, "As 4s": 0.019, "As 4p": 0.18}}, "ground_state": {"method": "r²SCAN", "program": "our DFT code", "energy_above_hull_meV_per_atom": 103, "magnetic_order": "none"}, "notes_on_the_results": {"notes": ["Within 1.5 eV of the Fermi level the density of states, per eV and atom and averaged over about 0.1 eV, is highest (0.96) at +0.45 eV. It stays above half of that from +0.12 to +0.83 eV. Within 1.5 eV of the Fermi level it is lowest (0.24) at −0.25 eV."]}, "run_times": {"this_property": ["Our DFT code, r²SCAN single point with density of states (10 atoms, 324 k-points, 1,792-point k-mesh for the density of states): 50 s on 16 vCPUs (Intel Xeon)."]}}